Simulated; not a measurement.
{"formula": "Eu3S2F4", "space_group": "I4/mmm", "property": "a calculation that gave no result", "of": {"calculation": "the Raman spectrum"}, "method": {"name": "the Raman spectrum, for the crystal as relaxed in r²SCAN", "program": "dft"}, "notes": ["The remaining notes are on the crystal's structure and ground state.", "r²SCAN can make the volume of a compound of divalent Eu 5% too small.", "r²SCAN can choose the wrong magnetic order in a metal."], "caution": "The crystal's structure or ground state is in some doubt; see the notes after the results.", "structure": {"cell": {"a": 3.972, "c": 19.502}, "sites": [["Eu", "2a", 0, 0, 0], ["Eu", "4e", 0, 0, 0.3416], ["S", "4e", 0, 0, 0.1941], ["F", "8g", 0, 0.5, 0.0683]], "relaxed_in": "r²SCAN", "starting_structure": "a calculated one from the Materials Project"}, "ground_state": {"method": "r²SCAN", "program": "dft", "energy_above_hull_meV_per_atom": 13, "magnetic_order": "ferromagnetic", "kind_of_order_is_decided_in_this_method": false}, "notes_on_the_results": {"notes": ["The electrons, or their response, did not reach self-consistency.", "The remaining notes are on the crystal's structure and ground state.", "Its Eu has a moment of about 6 μB, which marks it as trivalent, or nearly so. The real trivalent ion has no moment in its ground state, since its orbital moment, which is left out here, cancels its spin. r²SCAN also puts its one empty majority-spin 4f level at or just above the Fermi level, which closes any real gap or makes it far too narrow.", "The magnetic order is undecided, since the lowest states are too close to rank with confidence.", "r²SCAN puts europium's filled 4f states too high, which often closes a gap, and then makes its magnetic order unreliable. In that functional the crystal's electrons nearly fill whole bands, so the real one may well be a semiconductor."]}, "run_times": {"this_calculation": ["r²SCAN finite-difference Γ-point phonons with their ground state, with its SCF unconverged, 2 runs (9 atoms, 675 k-points, spin-polarised): 14 to 28 min each on 16 vCPUs (Intel Xeon)."]}}